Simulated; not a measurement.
{"material": "amorphous LaYO₃ on monolayer WS₂", "family": "amorphous insulators on monolayer channels", "design": {"channel": "WS2", "host": "Y", "guest": "La", "share": 0.5, "nitrogen": 0}, "what": "one periodic stack of amorphous LaYO₃ and monolayer WS₂, with two interfaces", "formula": "La21W12Y21H8O67S24", "method": "A stack is periodic, with one perfect trigonal prismatic sheet of 12 formula units between the two faces of a film of the insulator. The film was melted and quenched alone by the learned potential PET-MAD, with every mass set to 25 u, and four hydrogens on each face, which extra anions balance (two H₂O in an oxide). Restraints kept it within 21 Å, the anions apart, and each hydrogen on an anion near its face. That potential, with D3's dispersion, laid the sheet on the film and set the stack's height. Then r²SCAN+rVV10 relaxed its atoms for up to about eight steps at Γ, and r²SCAN at one other k-point lined up the sheet and the film's middle by the potentials at their atoms. The insulator's edges are medians over 6 cells of the glass alone, which PET-MAD quenched and r²SCAN relaxed. They are from PBE0 with 1/ε∞ of exact exchange, in one snapshot of PET-MAD's zero-point and 300 K vibrations. The sheet is cut from the 2H crystal, as r²SCAN+rVV10 relaxes that. Its edges are the free sheet's in HSE06, each moved as spin–orbit coupling moves r²SCAN's. The code is our DFT code, but for the crystal, the spin–orbit shifts and the glass's ε∞, which are VASP's.", "check_against_measurements": {"summary": "This method failed its check, against 20 barriers for holes by photoemission on MoS₂ and WS₂ of one or more layers. A change of insulator was 1.31 eV off (root mean square), where 0.5 was allowed and predicting no change gives 1.28. The values were 1.0 eV off, and the worst, one each of TiO₂ and ZnO, 2.5 eV. Three changes of channel on silica were 0.95 eV off, against 0.57. Six conduction edges by internal photoemission were from 0.4 eV too low to 1.4 eV too high. These figures are from before hydrogen was tethered to the anions in the melt. The channel's gap, which the barrier for electrons subtracts, is unchecked, as are the density, the permittivity and the bonds.", "properties": {}}, "caveats": ["The barriers rest on the dipoles of the film's faces, which the potential and the assumed amount of hydrogen set, and the standard errors leave that out. The potential feels no long-range field, and nothing keeps a film unpolarised. So a stack's barriers are for the film's middle, between faces whose own can differ by 2 eV. An insulator that is grown on a sheet may meet it quite differently, and its screening of the sheet's gap isn't included.", "A stack has a gap if r²SCAN gives it over 0.3 eV at its one k-point. The others are averaged in, and the mean is unsound if they are the majority.", "By our own rule, a cell is partly crystallised if its cations' strongest Bragg peak is over half a perfect crystal's. Glassy ones have 0.15 to 0.4 of it, and some lie between.", "The hybrid's gaps of these glasses can miss those of real films by about 2 eV either way. Silica's is 9.9 eV against a measured 8.9 (Afanas'ev and Stesmans, 2000).", "The quick quench leaves defects in some films, such as molecules of water, or silicon with under four anions."], "against_photoemission": "This very pair wasn't compared. In the check's Y₂O₃ on monolayer WS₂, the barrier for holes is 1.40 eV below one group's measured value. This design may miss by another amount.", "this_stack": {"electron_barrier_ev": 2.917, "hole_barrier_ev": 0.379, "r2scan_gap_at_one_k_point_ev": 1.409}, "mean_of_all_stacks": {"electron_barrier_ev": 3.255, "hole_barrier_ev": 0.04, "percent_with_a_gap": 100.0}, "partly_crystallised": false, "strongest_bragg_peak_of_the_cations": 0.342, "closest_pair_across_without_hydrogen": {"atoms": "S–O", "angstrom": 2.79}, "hydrogens_on_no_anion": 0, "quench_ps": 15.6, "structure_from_learned_potential": {"lattice_angstrom": [[10.97, 0.0, 0.0], [-5.485, 9.5, 0.0], [0.0, 0.0, 25.648]], "sites_fractional": [["W", 0.1608, 0.6726, 0.057], ["S", 0.8266, 0.3379, 0.9973], ["S", 0.8282, 0.3407, 0.1188], ["W", 0.3274, 0.0065, 0.0568], ["S", 0.9934, 0.672, 0.9958], ["S", 0.9957, 0.6752, 0.1171], ["W", 0.1603, 0.173, 0.0566], ["S", 0.8233, 0.8383, 0.9979], ["S", 0.8292, 0.8393, 0.119], ["W", 0.327, 0.5052, 0.0581], ["S", 0.9918, 0.171, 0.9966], ["S", 0.995, 0.1745, 0.1181], ["W", 0.4934, 0.8382, 0.0593], ["S", 0.1621, 0.5062, 0.9962], ["S", 0.1599, 0.5065, 0.1183], ["W", 0.4935, 0.3388, 0.0573], ["S", 0.1599, 0.0062, 0.9951], ["S", 0.16, 0.0067, 0.1165], ["W", 0.6605, 0.6712, 0.0591], ["S", 0.3274, 0.3404, 0.9962], ["S", 0.3261, 0.3378, 0.1183], ["W", 0.8266, 0.0057, 0.0585], ["S", 0.4961, 0.6727, 0.999], ["S", 0.493, 0.6711, 0.1199], ["W", 0.6602, 0.1726, 0.0583], ["S", 0.3284, 0.8397, 0.9972], ["S", 0.3256, 0.8393, 0.1185], ["W", 0.8273, 0.506, 0.0574], ["S", 0.4953, 0.1729, 0.9963], ["S", 0.4924, 0.1721, 0.1183], ["W", 0.9938, 0.8395, 0.0562], ["S", 0.6612, 0.5065, 0.9965], ["S", 0.6599, 0.5034, 0.1184], ["W", 0.9941, 0.3398, 0.0573], ["S", 0.6579, 0.0036, 0.9988], ["S", 0.6602, 0.0064, 0.1195], ["O", 0.4916, 0.7784, 0.667], ["La", 0.2899, 0.4949, 0.849], ["O", 0.5101, 0.037, 0.6271], ["O", 0.1226, 0.8653, 0.6488], ["La", 0.9181, 0.4933, 0.6763], ["O", 0.5292, 0.248, 0.7846], ["Y", 0.1327, 0.8835, 0.7376], ["O", 0.1074, 0.3798, 0.3759], ["Y", 0.9375, 0.5299, 0.8166], ["La", 0.8092, 0.036, 0.2382], ["La", 0.742, 0.0508, 0.6244], ["O", 0.7618, 0.3348, 0.8724], ["O", 0.5538, 0.2462, 0.3803], ["La", 0.3947, 0.3682, 0.5157], ["Y", 0.5627, 0.3778, 0.8573], ["O", 0.685, 0.342, 0.6654], ["Y", 0.9129, 0.7903, 0.6148], ["Y", 0.123, 0.0542, 0.4963], ["O", 0.5827, 0.946, 0.2762], ["O", 0.2974, 0.63, 0.4664], ["Y", 0.3443, 0.8211, 0.421], ["La", 0.0866, 0.062, 0.8441], ["Y", 0.5442, 0.1503, 0.7083], ["Y", 0.9803, 0.8155, 0.2319], ["O", 0.7651, 0.0561, 0.8953], ["O", 0.699, 0.8598, 0.5382], ["O", 0.2584, 0.2484, 0.4389], ["O", 0.5731, 0.9601, 0.819], ["Y", 0.3281, 0.12, 0.3907], ["O", 0.3278, 0.8083, 0.5582], ["O", 0.8194, 0.7251, 0.3867], ["O", 0.2158, 0.5804, 0.2564], ["Y", 0.6882, 0.4761, 0.386], ["O", 0.7894, 0.8162, 0.2577], ["La", 0.9959, 0.2112, 0.7256], ["La", 0.1053, 0.7025, 0.5192], ["O", 0.5699, 0.3429, 0.5524], ["O", 0.7602, 0.6329, 0.6647], ["O", 0.505, 0.4903, 0.7246], ["La", 0.1185, 0.4016, 0.5851], ["O", 0.99, 0.8398, 0.5304], ["O", 0.7884, 0.5084, 0.4644], ["Y", 0.9831, 0.4462, 0.4221], ["O", 0.5338, 0.9328, 0.4701], ["O", 0.8293, 0.2445, 0.267], ["O", 0.9201, 0.9986, 0.4547], ["O", 0.4229, 0.7349, 0.3594], ["O", 0.1552, 0.9017, 0.8226], ["O", 0.7135, 0.0832, 0.7188], ["O", 0.5195, 0.5532, 0.8683], ["Y", 0.5771, 0.8631, 0.7444], ["O", 0.9147, 0.5853, 0.5847], ["La", 0.5526, 0.4327, 0.6394], ["O", 0.2128, 0.3808, 0.7684], ["O", 0.9434, 0.1389, 0.8102], ["O", 0.7256, 0.1691, 0.5442], ["O", 0.8366, 0.2076, 0.4206], ["O", 0.131, 0.0819, 0.7447], ["O", 0.3483, 0.9131, 0.7301], ["O", 0.9578, 0.6634, 0.7463], ["O", 0.3177, 0.2679, 0.8454], ["O", 0.1428, 0.6025, 0.8487], ["O", 0.3905, 0.2101, 0.6793], ["O", 0.2768, 0.9827, 0.4603], ["O", 0.5375, 0.5306, 0.3514], ["O", 0.1263, 0.2187, 0.5477], ["Y", 0.788, 0.399, 0.5371], ["O", 0.7236, 0.8109, 0.7789], ["O", 0.006, 0.4549, 0.5095], ["Y", 0.7579, 0.0503, 0.4841], ["La", 0.1772, 0.1175, 0.6316], ["Y", 0.0471, 0.8079, 0.3675], ["O", 0.8501, 0.4367, 0.3522], ["La", 0.3248, 0.8338, 0.832], ["La", 0.4649, 0.0649, 0.5391], ["Y", 0.3233, 0.8277, 0.6455], ["O", 0.4204, 0.742, 0.8955], ["O", 0.3068, 0.9258, 0.3536], ["La", 0.7816, 0.738, 0.4777], ["La", 0.3469, 0.5105, 0.3974], ["O", 0.9231, 0.2859, 0.6393], ["Y", 0.0049, 0.1439, 0.3852], ["O", 0.8511, 0.5765, 0.2219], ["O", 0.748, 0.5478, 0.8235], ["O", 0.1676, 0.5916, 0.6523], ["O", 0.112, 0.03, 0.3614], ["O", 0.2239, 0.9181, 0.2238], ["La", 0.9657, 0.4821, 0.2715], ["Y", 0.7606, 0.1634, 0.8196], ["O", 0.3858, 0.52, 0.5744], ["La", 0.3248, 0.55, 0.7035], ["La", 0.6609, 0.7751, 0.3311], ["La", 0.3418, 0.8283, 0.2798], ["La", 0.6589, 0.801, 0.8676], ["La", 0.6989, 0.1617, 0.3432], ["O", 0.8991, 0.8631, 0.8872], ["O", 0.2954, 0.119, 0.5556], ["Y", 0.346, 0.2752, 0.7568], ["O", 0.1977, 0.3236, 0.6617], ["O", 0.0966, 0.6882, 0.4242], ["O", 0.0315, 0.0443, 0.2257], ["O", 0.8236, 0.0313, 0.3351], ["Y", 0.7278, 0.6327, 0.751], ["Y", 0.4653, 0.7182, 0.5262], ["O", 0.9024, 0.3643, 0.763], ["O", 0.5355, 0.5892, 0.4719], ["O", 0.0525, 0.7268, 0.293], ["O", 0.9198, 0.9872, 0.6424], ["O", 0.3906, 0.6806, 0.7843], ["H", 0.2593, 0.5302, 0.2424], ["H", 0.7698, 0.5304, 0.1995], ["H", 0.1266, 0.1146, 0.2178], ["H", 0.2737, 0.9891, 0.1979], ["H", 0.9165, 0.7858, 0.8908], ["H", 0.8466, 0.0996, 0.9173], ["H", 0.7836, 0.3181, 0.9073], ["H", 0.3914, 0.7397, 0.9308]]}, "structure_after_r2scan": {"lattice_angstrom": [[10.97, 0.0, 0.0], [-5.485, 9.5, 0.0], [0.0, 0.0, 25.648]], "sites_fractional": [["W", 0.1563, 0.6708, 0.0575], ["S", 0.822, 0.3361, 0.9971], ["S", 0.8237, 0.3377, 0.1193], ["W", 0.3229, 0.0039, 0.0575], ["S", 0.9893, 0.6704, 0.9959], ["S", 0.9912, 0.6726, 0.1182], ["W", 0.1559, 0.1707, 0.0574], ["S", 0.819, 0.8355, 0.9979], ["S", 0.824, 0.8369, 0.1198], ["W", 0.3226, 0.5031, 0.0587], ["S", 0.9876, 0.1689, 0.9966], ["S", 0.9899, 0.172, 0.1189], ["W", 0.4892, 0.836, 0.0594], ["S", 0.1574, 0.5039, 0.9965], ["S", 0.1549, 0.5037, 0.1191], ["W", 0.4891, 0.3366, 0.058], ["S", 0.1562, 0.0043, 0.9956], ["S", 0.1566, 0.0048, 0.1176], ["W", 0.6557, 0.6692, 0.0596], ["S", 0.3232, 0.3382, 0.9965], ["S", 0.3219, 0.3356, 0.1194], ["W", 0.8215, 0.0033, 0.0586], ["S", 0.4912, 0.6698, 0.9986], ["S", 0.4884, 0.6687, 0.1209], ["W", 0.656, 0.1697, 0.0584], ["S", 0.324, 0.8377, 0.9973], ["S", 0.3218, 0.8367, 0.1192], ["W", 0.8233, 0.5041, 0.058], ["S", 0.4907, 0.1709, 0.9965], ["S", 0.4885, 0.1697, 0.1192], ["W", 0.9896, 0.8378, 0.0571], ["S", 0.6561, 0.5041, 0.997], ["S", 0.656, 0.5016, 0.1196], ["W", 0.9893, 0.3372, 0.0575], ["S", 0.6535, 0.0012, 0.9978], ["S", 0.6558, 0.004, 0.1204], ["O", 0.4962, 0.7866, 0.6658], ["La", 0.2965, 0.5034, 0.8456], ["O", 0.5124, 0.0414, 0.6258], ["O", 0.1241, 0.8696, 0.648], ["La", 0.9228, 0.5036, 0.6757], ["O", 0.5397, 0.2624, 0.7816], ["Y", 0.137, 0.89, 0.7363], ["O", 0.0987, 0.3806, 0.3717], ["Y", 0.9435, 0.541, 0.8166], ["La", 0.807, 0.027, 0.2419], ["La", 0.7434, 0.0534, 0.6236], ["O", 0.7592, 0.3435, 0.8714], ["O", 0.5504, 0.2395, 0.3826], ["La", 0.3932, 0.3659, 0.5142], ["Y", 0.5702, 0.3912, 0.8539], ["O", 0.6905, 0.3478, 0.6592], ["Y", 0.9127, 0.7981, 0.6141], ["Y", 0.1231, 0.0524, 0.4953], ["O", 0.5809, 0.9407, 0.2761], ["O", 0.2985, 0.6219, 0.4672], ["Y", 0.3424, 0.8151, 0.4224], ["La", 0.0939, 0.074, 0.8405], ["Y", 0.5511, 0.1612, 0.7049], ["Y", 0.9757, 0.7999, 0.2387], ["O", 0.7698, 0.0825, 0.8984], ["O", 0.7029, 0.8549, 0.5394], ["O", 0.2513, 0.2428, 0.4358], ["O", 0.5763, 0.9661, 0.8193], ["Y", 0.3254, 0.116, 0.3889], ["O", 0.3317, 0.8093, 0.5571], ["O", 0.8179, 0.7158, 0.3878], ["O", 0.2224, 0.5742, 0.2536], ["Y", 0.6828, 0.4681, 0.389], ["O", 0.7835, 0.8011, 0.2598], ["La", 0.9983, 0.218, 0.7243], ["La", 0.1039, 0.7011, 0.5216], ["O", 0.5692, 0.343, 0.5505], ["O", 0.7652, 0.6411, 0.6652], ["O", 0.5106, 0.4992, 0.7247], ["La", 0.1233, 0.4052, 0.5847], ["O", 0.9928, 0.8422, 0.5309], ["O", 0.7924, 0.4983, 0.4657], ["Y", 0.9742, 0.4396, 0.4259], ["O", 0.5368, 0.9267, 0.469], ["O", 0.8313, 0.2397, 0.2687], ["O", 0.9205, 0.9911, 0.4526], ["O", 0.4179, 0.7276, 0.3595], ["O", 0.1558, 0.9057, 0.8216], ["O", 0.7165, 0.0924, 0.7196], ["O", 0.5262, 0.5664, 0.8697], ["Y", 0.5772, 0.8721, 0.7432], ["O", 0.9111, 0.591, 0.5845], ["La", 0.5576, 0.4433, 0.6374], ["O", 0.2166, 0.3859, 0.7674], ["O", 0.9408, 0.1443, 0.811], ["O", 0.7254, 0.1636, 0.5431], ["O", 0.8385, 0.1994, 0.4212], ["O", 0.135, 0.0882, 0.7446], ["O", 0.3538, 0.9212, 0.7293], ["O", 0.9639, 0.6704, 0.7461], ["O", 0.3265, 0.2784, 0.844], ["O", 0.1473, 0.6089, 0.8509], ["O", 0.3962, 0.2195, 0.6776], ["O", 0.2675, 0.9755, 0.4577], ["O", 0.5325, 0.5217, 0.3523], ["O", 0.1305, 0.2218, 0.546], ["Y", 0.7877, 0.3944, 0.5419], ["O", 0.722, 0.8178, 0.7782], ["O", 0.0039, 0.4521, 0.5124], ["Y", 0.76, 0.0433, 0.4844], ["La", 0.183, 0.1226, 0.6299], ["Y", 0.0475, 0.806, 0.3721], ["O", 0.8404, 0.423, 0.3556], ["La", 0.3275, 0.8401, 0.8308], ["La", 0.467, 0.0649, 0.5375], ["Y", 0.3262, 0.8341, 0.6444], ["O", 0.4262, 0.7589, 0.8983], ["O", 0.3115, 0.9237, 0.3544], ["La", 0.7838, 0.7308, 0.4788], ["La", 0.3385, 0.5019, 0.3972], ["O", 0.9248, 0.292, 0.6379], ["Y", 0.0055, 0.1418, 0.3843], ["O", 0.866, 0.5654, 0.2221], ["O", 0.7579, 0.5655, 0.8241], ["O", 0.171, 0.5984, 0.6506], ["O", 0.1105, 0.0259, 0.357], ["O", 0.2143, 0.8981, 0.2218], ["La", 0.9784, 0.4728, 0.2811], ["Y", 0.7611, 0.1742, 0.8169], ["O", 0.3949, 0.5205, 0.5753], ["La", 0.3292, 0.5562, 0.7015], ["La", 0.6583, 0.765, 0.3347], ["La", 0.3422, 0.8195, 0.2824], ["La", 0.6614, 0.8156, 0.8659], ["La", 0.695, 0.1556, 0.3455], ["O", 0.9037, 0.8828, 0.8895], ["O", 0.2961, 0.1163, 0.5535], ["Y", 0.3521, 0.2835, 0.7543], ["O", 0.2016, 0.3281, 0.6618], ["O", 0.0956, 0.6817, 0.4266], ["O", 0.0253, 0.0258, 0.2197], ["O", 0.8229, 0.0239, 0.3347], ["Y", 0.7327, 0.6428, 0.7504], ["Y", 0.469, 0.7159, 0.5266], ["O", 0.9044, 0.3734, 0.7632], ["O", 0.5392, 0.5871, 0.4707], ["O", 0.0529, 0.7183, 0.2991], ["O", 0.926, 0.9968, 0.6425], ["O", 0.3922, 0.688, 0.783], ["H", 0.2712, 0.5236, 0.2464], ["H", 0.7724, 0.5125, 0.2082], ["H", 0.1232, 0.0965, 0.2187], ["H", 0.2648, 0.9809, 0.2007], ["H", 0.9153, 0.8013, 0.886], ["H", 0.8671, 0.1151, 0.9062], ["H", 0.777, 0.3115, 0.9041], ["H", 0.3608, 0.7182, 0.9267]]}, "definitions": "The barrier for holes is the channel's valence edge less the insulator's, and that for electrons is the insulator's conduction edge less the channel's. By our own rule, the glass's valence edge passes over one filled level for every 20 anions, which in oxides usually puts it 0.2 to 0.7 eV under the highest, and with nitrogen can put it further. Its conduction edge passes over up to as many empty levels that are spread over fewer than ten atoms.", "run_times": ["r²SCAN and HSE06 on the channel in our DFT code, 2 runs (3 to 12 atoms): 22 to 28 s each on 16 vCPUs (AMD EPYC, Intel Xeon).", "melt, quench and vibrations of the glass with PET-MAD, 6 runs (95 atoms): 1,310 to 1,797 s each on 4 vCPUs (AMD EPYC).", "r²SCAN relaxation of the glass in our DFT code, 6 runs (95 atoms): 314 to 618 s each on 16 vCPUs (AMD EPYC, Intel Xeon).", "levels of the glass in our DFT code, once with HSE06 and twice with dielectric-dependent PBE0, 6 runs (95 atoms): 247 to 301 s each on 16 vCPUs (AMD EPYC).", "melt and quench of the film with PET-MAD, 16 runs (117 atoms): 1,186 to 2,096 s each on 4 vCPUs (AMD EPYC).", "relaxation of the sheet on the film with PET-MAD and D3, 16 runs (153 atoms): 379 to 645 s each on 4 vCPUs (AMD EPYC).", "r²SCAN+rVV10 relaxation of the stack in our DFT code, 16 runs (153 atoms): 76 to 275 s each on 16 vCPUs (AMD EPYC, Intel Xeon)."]}